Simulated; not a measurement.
{"formula": "Ti3IrC", "space_group": "Imma", "property": "optical response and colour of a metal", "method": {"name": "r²SCAN", "program": "dft", "known_error": "In our tests on 21 metals, its reflectance near 633 nm missed the measured one by 4 percentage points in the median, but by 19 to 28 in copper, TiN and AuAl₂, and in an earlier test by 38 in VN."}, "notes": ["The spectrum is that of independent particles, without local fields or spin–orbit coupling. The free electrons' damping isn't calculated, but taken as 0.1 eV. The transitions between bands are smeared by 0.1 eV, and their lifetimes, which would smooth peaks and dips, are left out.", "A reflectance is a flat surface's at normal incidence, and the colour is that of its mirror reflection in daylight. They and ε are means over polarisations. The film is free-standing and has that mean ε, and the sunlight is AM1.5G. The sphere is far smaller than the wavelength, and a value for a range is a mean over photon energy. The dip is the lowest clear local minimum from 390 to 750 nm, and its place is only rough.", "The lowest plasmon is taken as the first energy at which ε₁ rises through zero with an ε₂ under 2, or under 5 if that zero is sharp. The strongest peak of energy loss can lie far higher. Over 8 eV ε₁ often grazes zero, so the plasmon can be many eV wide, and another zero could have counted. Its energy hasn't been tested against measurement."], "values": {"unscreened_plasma_energy_of_free_electrons_eV": 3.42, "least_unscreened_plasma_energy_over_polarisations_eV": 3.27, "polarisation_of_plasmon_and_onset": "along a", "lowest_plasmon_eV": 11.35, "interband_onset_eV": null, "reflectance_percent": {"450 nm": 44, "550 nm": 47, "633 nm": 49, "650 nm": 48}, "permittivity_at_633_nm": {"ε1": 6.7, "ε2": 19}, "dip_in_reflectance": {"wavelength_nm": 460, "reflectance_percent": 43}, "interband_ε2": {"0.5 eV": 40, "0.75 eV": 24, "1 eV": 27, "1.25 eV": 32, "1.5 eV": 24, "2 eV": 19, "3 eV": 18, "5 eV": 11}, "colour_CIELAB": {"L*": 74, "a*": 3, "b*": 3, "C*": 4}, "sunlight_absorbed_by_an_opaque_piece_percent": 48, "daylight_through_a_10_nm_film_percent": 26, "width_of_hyperbolic_range_eV": 0.0, "absorption_of_a_small_sphere_in_water_um2_per_um3": {"400 to 700 nm": 11, "700 to 1350 nm": 4.9}, "mean_interband_ε2_from_800_to_2500_nm": 28}, "structure": {"cell": {"a": 5.834, "b": 8.193, "c": 5.888}, "sites": [["Ti", "4e", 0, 0.25, 0.0868], ["Ti", "8g", 0.25, 0.5486, 0.25], ["Ir", "4e", 0, 0.25, 0.5091], ["C", "4a", 0, 0, 0]], "relaxed_in": "r²SCAN", "starting_structure": "a calculated one from the Open Quantum Materials Database"}, "ground_state": {"method": "r²SCAN", "program": "dft", "energy_above_hull_meV_per_atom": 45, "magnetic_order": "none"}, "notes_on_the_results": {"notes": ["The free electrons' plasma energy is 3.42 eV (3.6 along a, 3.3 along b and 3.3 along c). The plasmon is given for light polarised along a, where the crystal conducts best. That polarisation's ε₁ first rises through zero at 0.89 eV, but with an ε₂ of 27 that is too damped to count as a plasmon. The lowest zero that is sharp, or has little loss, is the plasmon at 11.35 eV.", "Up to 8 eV, the mean ε₂ of the transitions between bands has local peaks of 32 at 1.2 eV and 21 at 3.4 eV. For light polarised along a, the ε₂ of the transitions between bands is already over 1 at 0.3 eV, the lowest energy that is looked at, so no onset is given. A clear window, in which it stays under 1 just above the plasmon, is looked for only where the plasmon lies under 5 eV.", "At 633 nm, depending on the polarisation, it reflects 50% along a, 47% along b and 49% along c, a contrast of 3 points.", "The absorption of a small sphere of it in water has no strong, clear peak between 0.5 and 5 eV, but rises to 48 μm² per μm³ by 5 eV. The sphere's plasmon needs ε₁ near −3.5 and a small ε₂.", "From 3.55 eV to 3.94 eV, ε₁ is negative for one polarisation and positive for another, and that is the widest of several such stretches. But to count as hyperbolic it has to be larger in size than ε₂ in both, and no such range is 0.05 eV wide. Within that stretch it comes nearest at 3.86 eV, where ε is −1.4 + 17i along a, −1.9 + 18i along b and 2.1 + 20i along c."]}, "run_times": {"this_property": ["r²SCAN single point with independent-particle optics (10 atoms, 432 k-points, 143 bands, k·p interpolation between the k-points): 98 s on 4 vCPUs (AMD EPYC)."]}}